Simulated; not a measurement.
{"formula": "Sr2CeTaO6", "space_group": "P2_1/c", "property": "effective masses", "method": {"name": "r²SCAN+U without spin–orbit coupling or phonons, as the bare bands' conductivity masses, averaged over each edge's carriers at 300 K", "program": "The DFT code and BoltzTraP2 26.3.1"}, "notes": ["A carrier's mass is the harmonic mean over directions.", "The distance to the next band is the least at one k-point, among the states within 0.1 eV of the edge.", "A density-of-states mass is that of one band with both spins which would hold as many carriers.", "Spin–orbit coupling on its heavy atoms can change the masses markedly.", "The moments are held in their order, which a real crystal may have lost at 300 K. Another order, even of nearly the same energy, can halve or double a heavy mass.", "Values are capped at 50 mₑ. A heavier mass is only rough, and the interpolation's noise can make it far too light.", "These masses can depend strongly on the U, and with the same U two codes differed by a quarter in one of our tests. Real carriers in such a crystal may hop as small polarons, which are left out.", "The remaining notes are on the crystal's structure and ground state.", "In our tests on UO₂, CeO₂ and CeF₃, the gap in r²SCAN+U was about 1 to 3 eV too narrow (against the measured gaps in Chen and Kaltsoyannis, J. Phys. Chem. C 126, 11426, 2022; Lukens et al., Chemical Science, 2023; and Itoh et al., Journal of Luminescence, 2009).", "r²SCAN+U can choose the wrong magnetic order, or give one to a crystal that really has none."], "caution": "Some of these results are doubtful; see the notes after them.", "values": {"electron_mass_mₑ": 1.0, "electron_masses_by_direction_mₑ": {"along b": 0.87, "at 5° from the normal to the bc plane": 1.1, "at 5° from c": 1.1}, "electron_density_of_states_mass_mₑ": 0.62, "effective_density_of_conduction_states_at_300_K_per_cm3": 1.2e+19, "conduction_bottom_at": "Γ", "distance_to_the_next_conduction_band_of_its_spin_eV": 0.11, "distance_to_the_conduction_bottom_of_the_other_spin_eV": 0.09, "hole_mass_mₑ": "over 50", "hole_masses_by_direction_mₑ": {"at 16° from a": "over 50", "at 16° from the normal to the ab plane": "over 50", "along b": "over 50"}, "hole_density_of_states_mass_mₑ": 31, "effective_density_of_valence_states_at_300_K_per_cm3": 4.4e+21, "valence_top_at": "Γ", "distance_to_the_next_valence_band_of_its_spin_eV": 0.0, "distance_to_the_valence_top_of_the_other_spin_eV": "over 3"}, "structure": {"cell": {"a": 5.877, "b": 6.034, "c": 10.221, "beta": 124.8}, "sites": [["Sr", "4e", 0.2604, 0.0452, 0.7482], ["Ce", "2a", 0, 0, 0], ["Ta", "2d", 0.5, 0, 0.5], ["O", "4e", 0.1766, 0.0375, 0.2731], ["O", "4e", 0.2732, 0.6852, 0.047], ["O", "4e", 0.3764, 0.2278, 0.0568]], "relaxed_in": "r²SCAN+U (U = 1 eV on Ce)", "starting_structure": "a calculated one from the Alexandria database"}, "ground_state": {"method": "r²SCAN+U", "program": "dft", "energy_above_hull_meV_per_atom": 0, "magnetic_order": "ferromagnetic", "kind_of_order_is_decided_in_this_method": false}, "notes_on_the_results": {"notes": ["Holes, whose edge lies at Γ: 300 mₑ at 16° from a, 990 at 16° from the normal to the ab plane and 1300 along b, with a harmonic mean of 580. Their density-of-states mass, that of one band with both spins which would hold as many carriers as all their valleys do, is 31.5 mₑ. At the edge's own wavevector, the next band of its spin lies 0.01 eV lower. Among the states within 0.1 eV of the edge, that vertical distance falls to zero. The other spin's edge lies about 3.07 eV lower.", "The gap of these bands, 1.24 eV, is well under HSE06's, 2.77, so their edges may be other states than the real ones, or have other shapes.", "The conduction band may be cerium's 4f, which r²SCAN misplaces.", "The remaining notes are on the crystal's structure and ground state.", "The magnetic order is undecided, since the lowest states are too close to rank with confidence.", "The gap depends on the order: in r²SCAN+U and on the same k-points, another state, with opposed spins and no net moment, has a gap that is 0.05 eV wider."], "on_the_method": {"known_error": "We have no test on magnets or on bands as narrow as its holes', whose masses depend strongly on the functional and the U, and whose real carriers often hop as small polarons."}}, "run_times": {"this_property": ["r²SCAN+U single point with band energies, 5 runs (20 atoms, 144 k-points, spin-polarised): from 50 s (bands at 63 k-points) to 2.9 min (bands at 286 k-points) on 16 vCPUs (Intel Xeon), summing to 10 min.", "BoltzTraP2, band interpolation and Boltzmann transport (20 atoms, 9 bands, 552 irreducible k-points): 5 s on 4 vCPUs (AMD EPYC).", "Together these used 2.8 vCPU-hours."]}}